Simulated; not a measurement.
{"film": "Mo5Si3", "face": "Mo₅Si₃(110)", "precursor": "MoF6", "co_reactants": ["SiHCl3", "H2"], "about": "A calculated cycle of thermal atomic layer deposition (ALD), in growth on one face of the film itself, so it says nothing of nucleation on another material. Its values are calculated, and use a measurement only where they say so. The precursor and the process may never have been tried, and volatility wasn't calculated. * marks an adsorbed species, (g) a gas and (s) a solid. Formulas show which atoms are joined, and no multiple bonds.", "caveat": "In rev-vdW-DF2's tests of this slab with Cl, CO and an adatom, a finer k-mesh than the energies' moved an energy of adsorption by up to 0.01 eV (0.7%), a wider cell (where the site was the same) by 0.010 eV (0.5%), and more held layers by 0.11 eV (5.8%), where the percentages are of those energies' mean size.", "series": ["Thermal ALD on Mo₅Si₃(110) with SiHCl3 and then H2, in which the metal's precursor changes", "Thermal ALD on Mo₅Si₃(110) from MoF6, in which the co-reactant changes", "Thermal ALD from MoF6 and SiHCl3 and then H2, in which the film or its face changes"], "conditions": "MoF6 at 10 Pa for 2 s, then SiHCl3 at 100 Pa for 10 s, then H2 at 100 Pa for 10 s, each followed by 5 s in vacuum.", "method": {"slab": "The slab was cut from the crystal at rev-vdW-DF2's lattice (a = 9.661, c = 4.905 Å), and is 6.8 Å thick, with its lowest 39% of atoms held and Si outermost. In rev-vdW-DF2 it had the lowest surface energy of 18 endings of 3 low-index faces that aren't polar, each in its smallest cell, at chemical potentials midway between those of the film's equilibria with its two neighbouring solids.", "dft": "Plane-wave PAW DFT in our DFT code. Each adsorbed fragment and each step was calculated alone on a slab about 11 to 14 Å wide. Learned potentials proposed poses and paths, and rev-vdW-DF2 gave the structures and the adsorbates' harmonic vibrations. r²SCAN+rVV10, optB88-vdW and RPBE are single points on those. optB88-vdW is close kin to rev-vdW-DF2, so their agreement shows little. RPBE has no dispersion, and can leave a molecule unbound on those structures, which acts as a false barrier to its landing, so its kinetics means little for bulky precursors.", "network": "The steps were listed by rule: the loss of each ligand, the scissions of small fragments, chosen transfers of H and of ligands, and the ways to volatile products. A step outside that list may be faster. A metal complex or silane that any of our cycles doses is taken only in the pose in which it lands, even where a step makes it on the face. Some have a form that is lower by 0.2 to about 2 eV, so such a step can be far too slow.", "rates": "Harmonic transition-state theory, on the adsorbates' own modes less a saddle's lowest, with those under 50 cm⁻¹ raised to that, and ideal gases with their full entropy. There's no tunnelling, and equivalent paths count once. Diffusion and a molecule's landing in its adsorbed state are assumed to have no barrier. An atom joins or leaves a solid, with no barrier, as a bare adatom. On a flat face a lone one usually lies well above the solid, so the last ligand may leave more easily at a real step or island. A metal atom can also do so with one of the face's O, as at a kink, and in a further run with one halogen. Either can give etching, which may or may not be real. Where DFT's layers of a compound film's own elements, or of Al or Zn, gather into islands, atoms also pass straight between those and the solids, which can speed etching as well as growth, though a step's values are a lone adatom's. Other atoms first have to leave theirs.", "simulation": "Our own mean-field rate equations, with 15 sites a nm² and nothing fitted to measurements, ran from the clean face for up to 100 cycles. Residues can go on building up for thousands, so even a growth that isn't marked as still changing may later fall, or stop. By-products never return, one with a metal, Si or B but no C or H leaves no faster than its vapour pressure in that functional allows (where it isn't also a reactant, and the calculated solids and 100 Pa of O2 can make it up; RPBE's is often many powers of ten above the others', and can give false etching), and the face keeps its structure. In a cycle, residues stay on top and block the face, and a solid that their chemical potentials favour is only noted. The precursor was also run by itself, on the steps that all its cycles on this face share, and once more with its metal's carbides, nitrides, oxides and phosphides free to grow and one atomic layer of the film within reach. Any carbon of its own can also become graphite, with no barrier, in a third such run, and in no other. In those three its own O, and its N except on a nitride, are crowded as its other fragments are. No other solid has a surface of its own, so the model can miss the growth of an oxide that ends a real window. The cycles ended sooner only where they repeated exactly, or were very slow to integrate. Any others are marked as still changing if their deposit varied by over 5% plus 0.005 atoms a nm² in the last 30, unless they swing. A swing's mean can depend on the time steps. The metal and each calculated compound of the film's two elements can grow, with no barrier to nucleation or to mixing, though a bare metal atom reaches a compound only through its pure solid, and one atomic layer of the earlier film can react in each cycle, or in the whole of a reactant's run by itself. Many windows rest on that depth. Si or B that nothing takes up stays adsorbed, so its dose limits itself by assumption. Bare foreign adatoms that are under 1e-20 a site name no solid, unless the face also holds islands of them, or bare carbon chains.", "crowding": "A fragment's binding weakens as in DFT's layers of it, or of one with the same two or more atoms other than H, and steeply beyond the densest, which a small cell can make too sharp for a large ligand. Any other, and NH3, is raised by the layer's spreading pressure times its van der Waals footprint, and if it's volatile by at most its binding. Any attraction in DFT's layers is left out, unless single atoms gather into islands. A gas with a calculated vapour pressure counts as volatile above 1e-4 Pa, a sharp switch that can itself start or stop the growth. Only this cycle's own layers lend their curves, so another cycle on this face may crowd the same fragment differently. A molecule that may lie on top of the layer takes almost no room, so one that evaporates slowly can pile up past a layer. A metal complex's saddle is raised as its reactants are, and any other by the mean of its two sides. There are no hydrogen bonds between unlike species, so NH3 and H2O are hindered too much. In 5678 of our rev-vdW-DF2 calculations of a fragment or a saddle in a layer of another, made after this rule was chosen, the mean rise was 0.52 eV, and 0.80 eV by this rule, whose mean error was 0.50 eV (77% of the rises' mean size). 40% of those layers were of O, CO, Cl or F, and 75% on pure metals. A full layer can jam, since a step's products need their whole size in it, which can give a false lack of growth. Growth can be very sensitive to those sizes: making one residue 7% smaller cut one cycle's a hundredfold, and giving fragments that differ only in H their own sizes, in place of one, moved some onsets by over 200 K, in several functionals alike. The model also assumes that H crowds only H, that bare metal atoms crowd only each other, that a co-reactant's own O, N, halogen, Si, B, Al or Zn species crowd only each other (but for O beside a halide or oxide precursor), and that all the rest crowd each other. In DFT's layers those groups do crowd each other. The assumption stands in for a real layer's defects and for reactions on top of it, so the groups' amounts can add up to more than a real face holds. One further run has a single group."}, "checks_against_measurements": ["This model missed our pass mark against published processes (70% of each outcome right, and temperatures within 50 K, better than guessing their median and 75% in order). So did an earlier version, whose cases guided its changes. It ran at its own doses, on flat faces, and is fitted to no case, but wasn't built blind to any. Growth counted, self-limited or not, at any temperature that the paper tried, unless one foreign solid stayed favoured. The figures are rev-vdW-DF2's. Its new cases are too few for a pass. Of 6 processes that grew the metal, it grew it in 3, but all of those are just old cases with one more dose. In 6 that grew an oxide or a nitride, it grew no metal, but nothing else either. For 7 precursors, its temperatures of decomposition were a mean 219 K from the published ones (42% of the absolute temperature; +162 K with its sign), or 120 K (23%; +40 K) if their carbon can become graphite, against 85 K for guessing their median. Many of the published ones are only upper bounds, and one is disputed. On the old cases, which are no test of the changes, it grew the metal in 19 of the 24 that did (RPBE in 4, and rev-vdW-DF2 in 2 if every adsorbate crowds every other), and wrongly in 3 of the 11 that didn't. It was off by 78 K (16%; +58 K) in 18 lowest reported temperatures of growth, against 47 K for guessing, and by 267 K (50%; +255 K) in 8 of decomposition, or 126 K (24%; +37 K) with graphite, against 86 K. Temperatures outside 50 to 650 °C count as those ends, and without graphite 9 of the 15 precursors didn't decompose below 650 °C. Most of the processes that grew the metal burn the ligands of Ru, Rh or Ir, and none confirms the model's growth from a chloride, or of a silicide or an aluminide.", "The model also missed our pass mark on published processes for Co, Cu, Ni, Pt, W and four nitrides, with no silicide or aluminide among them. They were listed beforehand, but the model was then changed after runs on closely related cycles, and a few weren't calculated. In rev-vdW-DF2 it grew the metal in 13 of 15 that did (7 if every adsorbate crowds every other, and 4 in RPBE), though two of those were only a Cu precursor's own decomposition. The count stayed at 13 until more of nitrogen's steps were added, which made it 14, but that came after these results had been seen, so the gain is no test. It grew the metal in just 2 of 12 more that had been set aside as poorer tests. It grew a conducting nitride in 2 of 10 that did, and only from 450 °C. Of 28 that gave an oxide, another nitride or nothing, it wrongly grew the conductor in 11 (4 with that crowding), and nothing in 14. With O₂ or O₃ as the only co-reactant, all 12 processes of Co, Cu, Ni and W really gave oxides, but it gave the metal in 7. It was off by a mean 122 K (23% of the absolute temperature; +89 K with its sign) in 11 lowest reported temperatures of growth, most of all on the nitrides, against 79 K for guessing their median. In 11 temperatures of decomposition, many only bounds and none on Cu or Ni, it was off by 264 K (51%; +264 K), or 135 K (26%; +84 K) with graphite, against 66 K. Those figures count as 650 °C the 2 that didn't grow below that, and the 7 that didn't decompose (1 with graphite).", "Against the tabulated enthalpies of 26 whole reactions of 12 precursors (halides, carbonyls and RuO₄), for each molecule of precursor, the mean absolute error was 1.57 eV (47% of the mean size) in rev-vdW-DF2, 1.59 (47%) in r²SCAN+rVV10, 1.94 (57%) in optB88-vdW and 1.76 (52%) in RPBE. Every one was too far uphill in every method, so the methods' spread doesn't show this error. VASP repeated three of them in all but RPBE, and was a further 0.05 to 0.36 eV uphill (2% to 13% of the error). In rev-vdW-DF2, 93 differences between them of over 0.3 eV (5.1 on average) were 15% off, and 95% had the right sign. So rev-vdW-DF2 missed our pass mark (0.5 eV and 15%). For 3 that burn two precursors' ligands, the mean absolute error was 5.53 eV (8.9% of the mean size) in rev-vdW-DF2, 4.46 (7.1%) in r²SCAN+rVV10, 5.67 (9.1%) in optB88-vdW and 4.88 (7.8%) in RPBE. So rev-vdW-DF2 missed our pass mark (the same).", "Against 15 barriers of small molecules on Ru, Rh, Ir and NiAl, derived from measurements (three are those of functionals that match molecular beams, one of them RPBE), the mean absolute error was 0.41 eV (46% of the mean size) in rev-vdW-DF2, 0.50 (55%) in r²SCAN+rVV10, 0.35 (39%) in optB88-vdW and 0.16 (18%) in RPBE. On average rev-vdW-DF2 put the 7 from the gas 0.56 eV (77%) too low, the 5 splittings on the surface 0.29 eV (31%) too low and the 3 recombinations 0.28 eV (22%) too high. In rev-vdW-DF2, 29 differences between them of over 0.2 eV (0.87 on average) were 58% off, and 86% had the right sign. So rev-vdW-DF2 missed our pass mark (0.2 eV and 25%, with differences under 50% off and 85% right in sign). RPBE met it. Trends between faces are barely tested. No measured case had a halogen, a precursor or a large ligand, or was on Mo or a silicide.", "Against 9 binding energies of H, O and small molecules on Ru, Rh and Ir, derived from measurements, the mean absolute error was 0.33 eV (29% of the mean size) in rev-vdW-DF2, 0.49 (43%) in r²SCAN+rVV10, 0.33 (29%) in optB88-vdW and 0.29 (25%) in RPBE. In rev-vdW-DF2, all of them were too strong. RPBE's error is mostly that of NH₃ and two alkanes, which it binds too weakly or not at all. In rev-vdW-DF2, 7 differences between them of over 0.2 eV (0.61 on average) were 25% off, and 100% had the right sign. So rev-vdW-DF2 missed our pass mark (0.2 eV and 25%, with differences under 50% off and 85% right in sign). Trends between faces are barely tested. No measured case had a halogen, a precursor or a large ligand, or was on Mo or a compound."], "this_network": {"fragments": 50, "steps": {"with a saddle": 67, "with no saddle on their lowest proposed path": 1, "with an estimated top": 1, "dropped, since a fragment of theirs falls apart by itself": 2}, "layers": 9}, "how_steps_are_given": "Each functional's list is the reaction energy and the barrier (electronic, in eV), and log10 of the rate constant per second at 200, 300 and 400 °C. All are for the bare face, and count from reactants that lie apart, so crowding changes them. A rate is the constant times each reactant's coverage, and a landing's is for one site at its dose's pressure. The bonds and the prefactor are rev-vdW-DF2's, and the prefactor goes with the electronic barrier at 300 °C. The lists of fastest steps rank only scissions, chosen transfers and desorption, and not additions or most other reverse steps, which may be faster.", "cycle": {"simulation": "rev-vdW-DF2's at 400 °C", "outcome": "self-limited growth, off the film's composition", "its last cycle's balance for each Mo atom, to two figures, without traces but with side reactions, which an endless supply of gas can make huge": "79 MoF6(g) + 9.2 SiHCl3(g) + 34 H2(g) → Mo(s) + 75 MoF5(g) + 3.1 MoF4(g) + 9.2 SiF4(g) + 28 HCl(g) + 50 HF(g)", "route": "One closed route along that cycle's net flows, for one unit of Mo. Others run beside it, so its net reaction needn't be the balance. On balance this route takes up no SiHCl3.", "net": {"reaction": "MoF6(g) + 3 H2(g) → Mo(s) + 6 HF(g)", "electronic energy, and free energy at 200, 300 and 400 °C with each gas at 1 bar, in eV": {"rev-vdW-DF2": [1.44, 0.23, -0.1, -0.42], "r²SCAN+rVV10": [1.54, 0.34, 0.01, -0.31], "optB88-vdW": [1.88, 0.67, 0.34, 0.02], "RPBE": [1.14, -0.07, -0.39, -0.71]}, "agreement": "The functionals disagree on the sign at 300 °C, where they differ by up to 0.73 eV, or 348% of its mean size.", "by_other_methods": {"about": "Enthalpy at 298 K, partly from measurement. The gases and the solid's free atoms are in each method, in Gaussians, with rev-vdW-DF2's vibrations. The atoms condense by their elements' measured enthalpies of sublimation (CRC Handbook, 2000), and a compound forms from its elements in rev-vdW-DF2. It has no spin–orbit coupling, whose lowering of a heavy atom would put deposition further downhill. No rate or simulation uses it. Against the tabulated enthalpies of 12 reductions of gaseous halides and oxides by H₂, the mean absolute error was 0.46 eV (20% of the mean size) in ωB97M-V, 0.55 (23%) in ωB97M(2) and 0.35 (15%) in CCSD(T). So ωB97M-V missed our pass mark (0.5 eV and 15%). On the 26 reactions by which the slabs' methods were checked, the mean absolute error was 0.72 eV (21% of the mean size) in ωB97M-V, 0.85 (25%) in ωB97M(2) and 0.32 (9.4%) in CCSD(T). On the 3 that burn ligands, the mean absolute error was 1.68 eV (2.7% of the mean size) in ωB97M-V, 1.68 (2.7%) in ωB97M(2) and 0.32 (2.1%) in CCSD(T) (on the 1 that gave a value). No scored case had Rh or Ir.", "enthalpy_at_25_°C_eV": {"CCSD(T)": -1.06, "ωB97M-V": -0.62, "ωB97M(2)": -0.22}}}, "doses": [{"dose": "MoF6", "sum": "MoF6(g) → Mo(s) + 6 F*", "steps": [{"step": "MoF6(g) → MoF6*", "rev-vdW-DF2": [-1.53, 0.0, 3.7, 3.7, 3.7], "r²SCAN+rVV10": [-2.25, 0.0, 3.7, 3.7, 3.7], "optB88-vdW": [-1.74, 0.0, 3.7, 3.7, 3.7], "RPBE": [-0.79, 0.0, 3.7, 3.7, 3.7]}, {"step": "MoF6* → MoF5* + F*", "note": "In DFT further bonds parted beyond its top.", "rev-vdW-DF2": [-1.41, 0.47, 7.6, 8.5, 9.1], "r²SCAN+rVV10": [-1.17, 0.57, 6.5, 7.6, 8.3], "optB88-vdW": [-1.34, 0.46, 7.8, 8.6, 9.2], "RPBE": [-0.85, 0.59, 6.3, 7.4, 8.2], "bonds_at_the_saddle": "Mo–F 3.65 Å", "log10_prefactor": 12.6}, {"step": "MoF5* → MoF4* + F*", "rev-vdW-DF2": [-0.16, 0.04, 12.3, 12.4, 12.4], "r²SCAN+rVV10": [-0.06, 0.06, 12.1, 12.2, 12.3], "optB88-vdW": [-0.16, 0.04, 12.3, 12.4, 12.4], "RPBE": [-0.35, 0.0, 12.8, 12.8, 12.8], "bonds_at_the_saddle": "Mo–F 2.65 Å", "log10_prefactor": 12.7}, {"step": "MoF4* → MoF3* + F*", "note": "In DFT further bonds parted beyond its top.", "rev-vdW-DF2": [-0.81, 0.2, 10.4, 10.7, 11.0], "r²SCAN+rVV10": [-0.93, 0.06, 11.9, 12.0, 12.0], "optB88-vdW": [-0.73, 0.26, 9.8, 10.2, 10.6], "RPBE": [-0.84, 0.2, 10.4, 10.7, 11.0], "bonds_at_the_saddle": "Mo–F 2.32 Å", "log10_prefactor": 12.5}, {"step": "MoF3* → MoF2* + F*", "rev-vdW-DF2": [-0.34, 0.21, 10.9, 11.3, 11.6], "r²SCAN+rVV10": [-0.32, 0.19, 11.1, 11.4, 11.7], "optB88-vdW": [-0.32, 0.19, 11.1, 11.4, 11.7], "RPBE": [-0.53, 0.17, 11.3, 11.6, 11.8], "bonds_at_the_saddle": "Mo–F 2.38 Å", "log10_prefactor": 13.1}, {"step": "MoF2* → MoF* + F*", "note": "Its lowest proposed path had no saddle. Any further barrier is the height of a pose on that path over the lowest one.", "rev-vdW-DF2": [-0.46, 0.04, 12.3, 12.4, 12.4], "r²SCAN+rVV10": [-0.46, 0.03, 12.3, 12.4, 12.4], "optB88-vdW": [-0.43, 0.05, 12.2, 12.3, 12.3], "RPBE": [-0.61, 0.03, 12.4, 12.4, 12.5], "log10_prefactor": 12.7}, {"step": "MoF* → Mo* + F*", "rev-vdW-DF2": [0.84, 1.42, -2.7, -0.1, 1.8], "r²SCAN+rVV10": [0.84, 1.46, -3.2, -0.4, 1.5], "optB88-vdW": [0.85, 1.41, -2.6, 0.0, 1.8], "RPBE": [0.9, 1.64, -5.0, -2.0, 0.1], "bonds_at_the_saddle": "Mo–F 4.12 Å", "log10_prefactor": 12.4}, {"step": "Mo* → Mo(s)", "reaction_energy_eV": {"rev-vdW-DF2": -1.62, "r²SCAN+rVV10": -1.6, "optB88-vdW": -1.6, "RPBE": -1.41}}]}, {"dose": "H2", "sum": "3 H2(g) + 6 F* → 6 HF(g)", "steps": [{"step": "H2(g) → H2*", "times": "3", "rev-vdW-DF2": [-0.06, 0.0, 5.8, 5.7, 5.7], "r²SCAN+rVV10": [-0.05, 0.0, 5.8, 5.7, 5.7], "optB88-vdW": [-0.07, 0.0, 5.8, 5.7, 5.7], "RPBE": [0.01, 0.01, 5.8, 5.7, 5.7]}, {"step": "H2* → 2 H*", "times": "3", "note": "Its top is the highest of several saddles.", "rev-vdW-DF2": [-1.01, 0.17, 9.3, 9.6, 9.8], "r²SCAN+rVV10": [-1.17, 0.12, 9.8, 10.1, 10.2], "optB88-vdW": [-0.96, 0.18, 9.2, 9.5, 9.8], "RPBE": [-0.86, 0.25, 8.5, 8.9, 9.2], "bonds_at_the_saddle": "H–H 0.76 Å", "log10_prefactor": 11.1}, {"step": "F* + H* → HF*", "times": "6", "rev-vdW-DF2": [1.48, 1.8, -5.0, -1.8, 0.5], "r²SCAN+rVV10": [1.64, 1.97, -6.8, -3.3, -0.8], "optB88-vdW": [1.52, 1.85, -5.5, -2.2, 0.1], "RPBE": [1.3, 1.86, -5.7, -2.3, 0.1], "bonds_at_the_saddle": "F–H 1.25 Å", "log10_prefactor": 14.1}, {"step": "HF* → HF(g)", "times": "6", "rev-vdW-DF2": [0.21, 0.21, 11.8, 12.1, 12.2], "r²SCAN+rVV10": [0.22, 0.22, 11.7, 12.0, 12.2], "optB88-vdW": [0.23, 0.23, 11.6, 11.9, 12.1], "RPBE": [0.06, 0.06, 13.0, 13.1, 13.1], "log10_prefactor": 13.9}]}]}, "competing_reactions": {"fastest_steps_of_each_reactant_and_ligand": {"MoF6*": [{"step": "MoF6* + Si* → MoF5* + SiF*", "note": "Its top is the highest of several saddles.", "rev-vdW-DF2": [-1.9, 0.52, 7.8, 8.8, 9.5], "r²SCAN+rVV10": [-1.67, 0.99, 2.8, 4.7, 6.0], "optB88-vdW": [-1.89, 0.41, 9.0, 9.7, 10.3], "RPBE": [-1.3, 0.77, 5.2, 6.6, 7.6], "bonds_at_the_saddle": "Mo–F 1.92 Å, F–Si 2.66 Å", "log10_prefactor": 13.3}, {"step": "MoF6* → MoF5* + F*", "values": "as above"}, {"step": "MoF6* → MoF6(g)", "rev-vdW-DF2": [1.53, 1.53, -0.5, 2.2, 4.1], "r²SCAN+rVV10": [2.25, 2.25, -8.1, -4.1, -1.3], "optB88-vdW": [1.74, 1.74, -2.7, 0.4, 2.5], "RPBE": [0.79, 0.79, 7.4, 8.8, 9.7], "log10_prefactor": 15.7}], "SiHCl3*": [{"step": "SiHCl3* → SiHCl3(g)", "rev-vdW-DF2": [0.38, 0.38, 12.2, 12.8, 13.1], "r²SCAN+rVV10": [0.41, 0.41, 12.0, 12.6, 12.9], "optB88-vdW": [0.47, 0.47, 11.3, 12.0, 12.5], "RPBE": [-0.36, 0.0, 13.0, 13.1, 13.1], "log10_prefactor": 16.1}, {"step": "SiHCl3* → SiCl3* + H*", "rev-vdW-DF2": [-1.29, 0.08, 11.5, 11.7, 11.7], "r²SCAN+rVV10": [-1.29, 0.06, 11.7, 11.8, 11.8], "optB88-vdW": [-1.19, 0.11, 11.2, 11.4, 11.5], "RPBE": [-0.89, 0.22, 10.0, 10.4, 10.6], "bonds_at_the_saddle": "Si–H 1.55 Å", "log10_prefactor": 12.3}, {"step": "SiHCl3* → SiHCl2* + Cl*", "rev-vdW-DF2": [-2.0, 0.32, 8.6, 9.2, 9.6], "r²SCAN+rVV10": [-2.05, 0.39, 7.9, 8.6, 9.1], "optB88-vdW": [-1.91, 0.4, 7.8, 8.5, 9.0], "RPBE": [-1.6, 0.69, 4.7, 5.9, 6.8], "bonds_at_the_saddle": "Si–Cl 2.28 Å", "log10_prefactor": 12.0}], "H2*": [{"step": "H2* → H2(g)", "rev-vdW-DF2": [0.06, 0.06, 11.4, 11.4, 11.3], "r²SCAN+rVV10": [0.05, 0.05, 11.5, 11.4, 11.4], "optB88-vdW": [0.07, 0.07, 11.3, 11.2, 11.2], "RPBE": [-0.01, 0.0, 12.2, 12.0, 11.8], "log10_prefactor": 11.9}, {"step": "H2* → 2 H*", "values": "as above"}, {"step": "H2* + F* → HF* + H*", "note": "Its top is the highest of several saddles.", "rev-vdW-DF2": [0.47, 0.9, 0.8, 2.4, 3.6], "r²SCAN+rVV10": [0.47, 0.92, 0.6, 2.3, 3.5], "optB88-vdW": [0.55, 0.89, 0.9, 2.5, 3.7], "RPBE": [0.44, 1.08, -1.1, 0.9, 2.3], "bonds_at_the_saddle": "H–H 0.77 Å, H–F 1.89 Å", "log10_prefactor": 10.4}]}, "the_precursor_alone": {"about": "One dose and purge of the precursor on the clean face at 400 °C, in rev-vdW-DF2's simulation.", "gases_given_off_less_taken_up_per_nm2": {"MoF6(g)": -32, "MoF5(g)": 31, "SiF4(g)": 5.6, "MoF4(g)": 1.1}, "left_on_each_nm2": {"F*": 14}, "one_of_its_routes": "MoF6(g) → MoF5(g) + F*", "steps": [{"step": "MoF6(g) → MoF6*", "values": "as above"}, {"step": "MoF6* → MoF5* + F*", "values": "as above"}, {"step": "MoF5* → MoF5(g)", "rev-vdW-DF2": [2.6, 2.6, -7.8, -3.1, 0.1], "r²SCAN+rVV10": [2.86, 2.86, -10.6, -5.4, -1.9], "optB88-vdW": [2.7, 2.7, -8.9, -4.0, -0.7], "RPBE": [1.17, 1.17, 7.4, 9.4, 10.8], "log10_prefactor": 19.7}]}, "by_thermodynamics": {"about": "Each reactant's most favourable overall reaction by itself or with the film, whatever its rate, among the calculated solids and this network's gases, by rev-vdW-DF2's free energy at 300 °C.", "MoF6": {"reaction": "11/8 Mo5Si3(s) + MoF6(g) → 21/8 Mo3Si(s) + 3/2 SiF4(g)", "electronic energy, and free energy at 200, 300 and 400 °C with each gas at 1 bar, in eV": {"rev-vdW-DF2": [-5.05, -5.32, -5.37, -5.43], "r²SCAN+rVV10": [-5.55, -5.81, -5.87, -5.93], "optB88-vdW": [-5.17, -5.44, -5.49, -5.55], "RPBE": [-4.84, -5.1, -5.16, -5.22]}, "agreement": "The functionals agree on the sign at 300 °C, where they differ by up to 0.71 eV, or 13% of its mean size."}, "SiHCl3": {"reaction": "0.03571 Mo5Si3(s) + SiHCl3(g) → 0.1786 MoSi2(s) + 3/4 SiCl4(g) + 1/2 H2(g)", "electronic energy, and free energy at 200, 300 and 400 °C with each gas at 1 bar, in eV": {"rev-vdW-DF2": [-0.14, -0.2, -0.21, -0.22], "r²SCAN+rVV10": [-0.15, -0.21, -0.22, -0.23], "optB88-vdW": [-0.09, -0.15, -0.16, -0.17], "RPBE": [-0.06, -0.12, -0.13, -0.14]}, "agreement": "The functionals agree on the sign at 300 °C, where they differ by up to 0.09 eV, or 50% of its mean size."}, "H2": "none"}, "decomposition_in_the_gas": {"method": "Single points in Gaussian bases in our DFT code, on PBE0-D3(BJ) structures, for the single steps that a search with the learned potential OrbMol-v2 found likeliest. Saddles have transition-state theory's rates, and bonds that break without one a ceiling, from rejoining at every collision. The rates are for 10 Pa of the vapour in 100 Pa of N2, and are forward ones alone, so less is lost where the products rejoin. Surfaces, chains and routes of several steps aren't counted, and can be far faster. Against 5 measured rates of silanes' and aluminium alkyls' eliminations at high pressure, the rates were off by a mean factor of 18.1 in ωB97M-V, 19.8 in PBE0-D3(BJ) and 86.0 in r²SCAN-D4. As free-energy barriers, in ωB97M-V, 8 differences between them of over 0.2 eV (0.68 on average) were 29% off, and 100% had the right sign. So ωB97M-V missed our pass mark (tenfold, with differences under 50% off and 85% right in sign). No transition metal's rate was checked, nor the slowing at low pressure. These rates aren't in the simulation.", "MoF6": {"fastest_at_400_°C": "MoF6 → MoF5 + F", "log10 of a ceiling on the calculated channels' forward rate per second at 200, 300 and 400 °C": {"ωB97M-V": [-19.4, -12.8, -8.2], "PBE0-D3(BJ)": [-20.0, -13.2, -8.6], "r²SCAN-D4": [-26.0, -18.2, -12.8], "ωB97M(2)": [-21.4, -14.5, -9.6], "CCSD(T)": [-19.9, -13.2, -8.6]}}, "SiHCl3": {"fastest_at_400_°C": "SiHCl3 → SiCl2 + HCl", "log10 of the calculated channels' forward rate per second at 200, 300 and 400 °C": {"ωB97M-V": [-18.0, -12.5, -8.6], "PBE0-D3(BJ)": [-16.2, -11.0, -7.4], "r²SCAN-D4": [-15.6, -10.5, -7.0], "ωB97M(2)": [-18.8, -13.1, -9.2], "CCSD(T)": [-18.4, -12.8, -8.9]}}, "H2": {"fastest_at_400_°C": "H2 → 2 H", "log10 of a ceiling on the calculated channels' forward rate per second at 200, 300 and 400 °C": {"ωB97M-V": [-39.8, -31.6, -25.8], "PBE0-D3(BJ)": [-38.0, -30.1, -24.5], "r²SCAN-D4": [-39.4, -31.3, -25.6], "ωB97M(2)": [-39.8, -31.6, -25.8], "CCSD(T)": [-40.2, -31.9, -26.1]}}}}, "simulated_growth": {"about": "Simulated every 25 °C. Growth is the metal's atoms a nm² in the last cycle, and counts from 0.15. It's unlimited, as in chemical vapour deposition, if it's over 30 or if a dose of the precursor by itself still deposits over a quarter as much after 200 to 1,900 s of it, on the shared steps, which lack any traps or routes that this cycle's add. That deposit may then still be changing, by tenfold or more. What one reactant deposits otherwise is named at about that share, and etching is a net loss of the metal. Such rates assume an endless supply of gas. Self-limited growth needn't be saturated, since the cycle may clear the residues that stop a reactant by itself. A window is where growth is self-limited, the metal's share of the deposit is within 9 at.% of the film's, the precursor doesn't go on depositing with its residues, and no foreign solid is named. One is named only if it's favoured at the end of every dose (in unlimited growth, of the precursor's), among the elements and the incomplete set of compounds, nearly all binary, that were calculated. The face also has to hold over one atom a nm² of each of its foreign elements, even if only in whole ligands, so a solid may be favoured within a window too. Of several, the one that gains most for each of its atoms is named, though another may be more stable. Where the cycles swing, and no solid passes that test in all of them, one that passes it in over half of them is named. All four functionals put every checked deposition from a halide, a carbonyl or RuO4 too far uphill, by about half of its enthalpy's mean size, so a lack of growth, or etching, may be false even where they agree.", "doubt": "Near or below the simulated amounts of F*, DFT's layers rebuild the face or react, so their saturation is unsure, and a real face may go on reacting.", "rev-vdW-DF2": {"outcomes": {"50 to 375 °C": "no growth of Mo5Si3", "400 to 500 °C": "self-limited growth, off the film's composition", "525 to 600 °C": "etching", "625 to 650 °C": "etching; a dose converts or removes nearly all of the main solid within reach, so the amounts may depend on that assumed depth"}, "°C": [100, 150, 200, 250, 300, 350, 400], "Mo in a cycle": [0, 0, 0, 0, 0, 0.027, 0.16], "Si in a cycle": [0, 0, 0, 0, 0, 0, 0], "Mo from the precursor alone": [0, 0, 0, 0, 0, 0, 0], "still_changing_in_the_last_cycle": "325 °C", "at_375_°C_where_the_cycles_give_no_growth": {"left_on_each_nm2": {"Cl*": 2.8, "F*": 1.0}, "most_limiting_step": "MoF* → Mo* + F*, in the dose and purge of MoF6. Its barrier on the bare face is 1.42 eV. Made ten times faster both ways, it raises the growth a few cycles later from 0.078 to 0.53, the most of 19 tried that pile up no residue. Over the last 20 of 200 more cycles the mean growth is 0.53 with that haste, and 0.078 without. It makes a bare adatom, which real growth may not need."}}, "r²SCAN+rVV10": {"outcomes": {"50 to 250 °C": "no growth of Mo5Si3, with solid MoF3 favoured", "275 to 450 °C": "no growth of Mo5Si3", "475 to 550 °C": "etching", "575 to 650 °C": "etching; a dose converts or removes nearly all of the main solid within reach, so the amounts may depend on that assumed depth"}, "°C": [100, 150, 200, 250, 300, 350, 400], "Mo in a cycle": [0, 0, 0, 0, 0, 0, 0], "Si in a cycle": [0, 0, 0, 0, 0, 0, 0], "Mo from the precursor alone": [0, 0, 0, 0, 0, 0, 0], "at_400_°C_where_the_cycles_give_no_growth": {"left_on_each_nm2": {"F*": 3.5, "Cl*": 3.0}, "most_limiting_step": "MoF* → Mo* + F*, in the dose and purge of MoF6. Its barrier on the bare face is 1.46 eV. Made ten times faster both ways, it raises the growth a few cycles later from -0.0029 to 0.0088, the most of 33 tried that pile up no residue. Over the last 20 of 200 more cycles the mean growth is 0.0088 with that haste, and -0.0029 without. It makes a bare adatom, which real growth may not need."}}, "optB88-vdW": {"outcomes": {"50 to 75 °C": "no growth of Mo5Si3", "100 °C": "no growth of Mo5Si3, with solid MoF3 favoured", "125 to 225 °C": "no growth of Mo5Si3, with solid MoCl2 favoured", "250 to 475 °C": "no growth of Mo5Si3", "500 to 575 °C": "etching", "600 to 650 °C": "etching; a dose converts or removes nearly all of the main solid within reach, so the amounts may depend on that assumed depth"}, "°C": [100, 150, 200, 250, 300, 350, 400], "Mo in a cycle": [0, 0, 0, 0, 0, 0, 0.017], "Si in a cycle": [0, 0, 0, 0, 0, 0, 0], "Mo from the precursor alone": [0, 0, 0, 0, 0, 0, 0], "where_the_film_loses_almost_only_Si,_which_can't_last": "275 °C", "at_400_°C_where_the_cycles_give_no_growth": {"left_on_each_nm2": {"Cl*": 2.6, "F*": 1.1}, "most_limiting_step": "MoF* → Mo* + F*, in the dose and purge of MoF6. Its barrier on the bare face is 1.41 eV. Made ten times faster both ways, it raises the growth a few cycles later from 0.017 to 0.17, the most of 28 tried that pile up no residue. Over the last 20 of 200 more cycles the mean growth is 0.17 with that haste, and 0.017 without. It makes a bare adatom, which real growth may not need."}}, "RPBE": {"outcomes": {"50 to 425 °C": "no growth of Mo5Si3", "450 to 550 °C": "etching", "575 to 650 °C": "etching; a dose converts or removes nearly all of the main solid within reach, so the amounts may depend on that assumed depth"}, "°C": [100, 150, 200, 250, 300, 350, 400], "Mo in a cycle": [0, 0, 0, 0, 0, -0.0071, -0.062], "Si in a cycle": [0, -0.0062, 0, 0, 0, -0.017, -0.037], "Mo from the precursor alone": [0, 0, 0, 0, 0, 0, 0], "still_changing_in_the_last_cycle": "200 and 350 °C", "where_the_film_loses_almost_only_Si,_which_can't_last": "150 to 175 °C", "at_400_°C_where_the_cycles_give_no_growth": {"left_on_each_nm2": {"F*": 2.8, "Cl*": 0.25}}}, "rev-vdW-DF2, if every adsorbate crowds every other": {"50 to 425 °C": "no growth of Mo5Si3", "450 to 650 °C": "self-limited growth, off the film's composition"}, "rev-vdW-DF2, if a metal atom can join or leave the film with one halogen, as at a kink": {"50 to 300 °C": "no growth of Mo5Si3", "325 to 350 °C": "etching", "375 to 650 °C": "etching; a dose converts or removes nearly all of the main solid within reach, so the amounts may depend on that assumed depth"}}, "one_simulated_cycle": {"about": "Cycle 7 of rev-vdW-DF2's simulation at 400 °C, on each nm². Only the largest amounts are given.", "doses": [{"dose": "MoF6", "gases_given_off_less_taken_up": {"MoF6(g)": -13, "MoF5(g)": 12, "MoF4(g)": 0.5}, "left_after_its_purge": {"F*": 14, "Cl*": 2.4}, "change_in_solids": {"Mo(s)": 0.16}}, {"dose": "SiHCl3", "gases_given_off_less_taken_up": {"SiHCl3(g)": -1.5, "SiF4(g)": 1.5, "H2(g)": 0.66, "HCl(g)": 0.093, "HF(g)": 0.07, "SiClF3(g)": 0.0052}, "left_after_its_purge": {"F*": 8.2, "Cl*": 6.7}, "change_in_solids": {}}, {"dose": "H2", "gases_given_off_less_taken_up": {"HF(g)": 8.0, "H2(g)": -6.1, "HCl(g)": 4.3}, "left_after_its_purge": {"Cl*": 2.4, "F*": 0.17}, "change_in_solids": {}}]}, "simulated_window_up_to_400_°C": {"rev-vdW-DF2": "none", "r²SCAN+rVV10": "none", "optB88-vdW": "none", "RPBE": "none", "agreement": "No functional has one.", "rev-vdW-DF2, if every adsorbate crowds every other": "none", "rev-vdW-DF2, if a metal atom can join or leave the film with one halogen, as at a kink": "none", "self-limited growth, without the window's other conditions": {"rev-vdW-DF2": "400 °C", "r²SCAN+rVV10": "none", "optB88-vdW": "none", "RPBE": "none"}}}